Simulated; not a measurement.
{"formula": "BaNb3O7N", "space_group": "Cm", "property": "Bader charges", "method": {"name": "r²SCAN, with Bader's analysis of the density", "program": "our DFT code", "known_error": "In our tests on over 100 crystals, our DFT code's and VASP's mean charges of an element differed by 0.01 e in the median, and by about 0.3 e at most, in perchlorates, where our DFT code's match a calculation with all the electrons."}, "notes": ["Sites are numbered by element in the order of the structure's list, and are given only where an element's atoms differ by 0.05 e or more.", "A Bader charge is not an oxidation state: in a salt it's usually smaller, and in an alloy it also counts how the atoms share the space.", "Our own script averages the atoms' charges, and gives any maximum of the density on a bond between two like atoms of a non-metal or metalloid to those atoms.", "The remaining notes are on the crystal's structure and ground state.", "The gap in r²SCAN is typically 20 to 30% too narrow, by our tests."], "caution": "The crystal's structure or ground state is in some doubt; see the notes after the results.", "values": {"mean_charges_e": {"Ba": 1.64, "Nb": 2.76, "O": -1.22, "N": -1.38}, "charges_of_unlike_sites_e": {"Nb1": 2.87, "Nb2": 2.84, "Nb3": 2.84, "Nb4": 2.53, "Nb5": 2.84, "Nb6": 2.62, "O1": -1.25, "O2": -1.27, "O3": -1.32, "O4": -1.14, "O5": -1.12, "O6": -1.27, "O7": -1.14, "O8": -1.14, "O9": -1.18, "O10": -1.29, "O11": -1.17, "O12": -1.27, "O13": -1.25, "O14": -1.23, "N1": -1.45, "N2": -1.32}, "mean_basin_volumes_Å3": {"Ba": 26.1, "Nb": 9.8, "O": 14.9, "N": 18.8}}, "structure": {"cell": {"a": 20.93, "b": 3.834, "c": 8.969, "beta": 89.1}, "sites": [["Ba", "2a", 0, 0, 0], ["Ba", "2a", 0.0264, 0, 0.5388], ["Nb", "2a", 0.2463, 0, 1.0236], ["Nb", "2a", 0.3779, 0, 0.3207], ["Nb", "2a", 0.3712, 0, 0.7051], ["Nb", "2a", 0.6373, 0, 0.8298], ["Nb", "2a", 0.6406, 0, 0.2257], ["Nb", "2a", 0.7634, 0, 0.5245], ["O", "2a", 0.1626, 0, 0.1896], ["O", "2a", 0.1595, 0, 0.8846], ["O", "2a", 0.2971, 0, 0.5164], ["O", "2a", 0.308, 0, 0.1709], ["O", "2a", 0.2976, 0, 0.8586], ["O", "2a", 0.4253, 0, 0.5221], ["O", "2a", 0.4321, 0, 0.8414], ["O", "2a", 0.4461, 0, 0.1984], ["O", "2a", 0.5782, 0, 0.3655], ["O", "2a", 0.5891, 0, 0.0487], ["O", "2a", 0.7181, 0, 0.3483], ["O", "2a", 0.7224, 0, 0.0327], ["O", "2a", 0.8504, 0, 0.677], ["O", "2a", 0.8628, 0, 0.3528], ["N", "2a", 0.5628, 0, 0.7371], ["N", "2a", 0.7026, 0, 0.6639]], "relaxed_in": "r²SCAN", "starting_structure": "a calculated one from the Materials Project"}, "ground_state": {"method": "r²SCAN", "program": "our DFT code", "energy_above_hull_meV_per_atom": 102, "magnetic_order": "none"}, "notes_on_the_results": {"notes": ["The remaining notes are on the crystal's structure and ground state.", "The crystal's relaxation moved far from the starting structure.", "Another structure of this formula, one from the Materials Project in space group Cm too but with its atoms arranged differently, lies 17 meV per atom below the crystal."]}, "run_times": {"this_property": ["Our DFT code, r²SCAN single point with Bader charges (24 atoms, 120 k-points): 19 s on 16 vCPUs (AMD EPYC)."]}}